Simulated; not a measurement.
{"formula": "AgPdF4", "space_group": "C2/m", "property": "infrared spectrum", "method": {"name": "r²SCAN, from the harmonic vibrations at Γ and the Born charges, with those charges from Berry phases, and with the electronic permittivity in HSE06", "program": "dft", "known_error": "In our tests of r²SCAN on 200 measured infrared and Raman lines of 41 crystals, half of the frequencies were within 1.6% and nine in ten within 7%, soft ones worst, but no intensity was compared with a measurement; none of those tests was on a magnet."}, "notes": ["In our tests HSE06's electronic permittivity was 5% below the measured one in MnO, and 7 to 25% below PBEsol+U's in four oxides.", "By symmetry, the optical modes are 3Ag + 3Bg, seen in Raman spectra alone; and 3Au + 6Bu, seen in infrared spectra alone.", "Only a few kinds of bond are examined in naming a mode's motion, so it may also stretch others.", "The magnetic order has less symmetry than the atoms, and the modes are averaged over its domains, so any splitting that it causes is left out.", "The lines are at their harmonic, transverse frequencies. Stability away from Γ wasn't calculated. Intensities are areas, averaged over directions and for a mole of the formula as it's written. A relative one has the largest as 100, and is null where symmetry forbids the line. Brackets give the direction of the field that is absorbed. Only the main shares of the kinetic energy are given.", "The remaining notes are on the crystal's structure and ground state.", "r²SCAN can choose the wrong magnetic order, or give one to a crystal that really has none."], "caution": "Some of these results are doubtful; see the notes after them.", "structure": {"cell": {"a": 7.302, "b": 7.211, "c": 3.362, "beta": 91.05}, "sites": [["Ag", "2a", 0, 0, 0], ["Pd", "2d", 0, 0.5, 0.5], ["F", "4h", 0, 0.2284, 0.5], ["F", "4i", 0.324, 0, 0.0283]], "relaxed_in": "r²SCAN", "starting_structure": "a calculated one, made by putting other elements into a structure from the Materials Project or the Crystallography Open Database and relaxing it with the learned potential PET-OMat"}, "values": {"infrared_active_lines": 9, "strongest_line_cm-1": 523, "its_intensity_km_per_mol": 722, "total_intensity_km_per_mol": 1391, "highest_polar_longitudinal_frequency_cm-1": 593, "lines": [{"frequency_cm-1": 23, "symmetry": "Bg", "relative_intensity": null, "raman_active": true, "kinetic_energy": "F 100%"}, {"frequency_cm-1": 95, "symmetry": "Bu (⊥ b)", "relative_intensity": 3, "raman_active": false, "kinetic_energy": "Ag 58%, Pd 28%"}, {"frequency_cm-1": 128, "symmetry": "Bu (⊥ b)", "relative_intensity": 2, "raman_active": false, "kinetic_energy": "Ag 60%, F 24%, Pd 17%"}, {"frequency_cm-1": 140, "symmetry": "Bg", "relative_intensity": null, "raman_active": true, "kinetic_energy": "F 100%"}, {"frequency_cm-1": 141, "symmetry": "Au (∥ b)", "relative_intensity": 4, "raman_active": false, "kinetic_energy": "Ag 59%, F 27%"}, {"frequency_cm-1": 190, "symmetry": "Bg", "relative_intensity": null, "raman_active": true, "kinetic_energy": "F 100%"}, {"frequency_cm-1": 202, "symmetry": "Ag", "relative_intensity": null, "raman_active": true, "kinetic_energy": "F 100%", "motion": "stretches Pd–F"}, {"frequency_cm-1": 209, "symmetry": "Bu (⊥ b)", "relative_intensity": 1, "raman_active": false, "kinetic_energy": "F 74%, Pd 23%"}, {"frequency_cm-1": 237, "symmetry": "Bu (⊥ b)", "relative_intensity": 0, "raman_active": false, "kinetic_energy": "F 89%"}, {"frequency_cm-1": 246, "symmetry": "Au (∥ b)", "relative_intensity": 0, "raman_active": false, "kinetic_energy": "F 73%, Pd 23%"}, {"frequency_cm-1": 312, "symmetry": "Bu (⊥ b)", "relative_intensity": 37, "raman_active": false, "kinetic_energy": "F 75%, Pd 25%", "motion": "stretches Pd–F"}, {"frequency_cm-1": 356, "symmetry": "Ag", "relative_intensity": null, "raman_active": true, "kinetic_energy": "F 100%", "motion": "stretches Pd–F"}, {"frequency_cm-1": 445, "symmetry": "Bu (⊥ b)", "relative_intensity": 46, "raman_active": false, "kinetic_energy": "F 73%, Pd 27%", "motion": "stretches Pd–F"}, {"frequency_cm-1": 448, "symmetry": "Ag", "relative_intensity": null, "raman_active": true, "kinetic_energy": "F 100%", "motion": "stretches Pd–F"}, {"frequency_cm-1": 523, "symmetry": "Au (∥ b)", "relative_intensity": 100, "raman_active": false, "kinetic_energy": "F 73%, Pd 27%", "motion": "stretches Pd–F"}]}, "ground_state": {"method": "r²SCAN", "program": "dft", "energy_above_hull_meV_per_atom": 31, "magnetic_order": "antiferromagnetic"}, "notes_on_the_results": {"notes": ["The Born charges, as means over directions and each element's atoms, are 1.26 for Ag, 2.78 for Pd and −1.01 for F. A line's dipole needn't follow from the mean Born charges, since their principal values run from 1.00 to 1.69 for Ag, from 1.50 to 3.65 for Pd and from −2.41 to −0.12 for F.", "The lowest vibration at Γ, at 23 cm⁻¹, is too near zero to tell whether the crystal would distort.", "The remaining notes are on the crystal's structure and ground state.", "Another structure of this formula, one from Alexandria in space group P2_1/c, lies 19 meV per atom below the crystal.", "Without a U, the gap in r²SCAN of a compound with moments on an open d shell can be several times too narrow."]}, "run_times": {"this_property": ["r²SCAN finite-difference Γ-point phonons with their ground state (12 atoms, 216 k-points, spin-polarised): 4.9 min on 16 vCPUs (AMD EPYC).", "r²SCAN single point with Berry-phase polarisation, 19 runs (12 atoms, 288 k-points, spin-polarised): 13 to 34 s each on 16 vCPUs (AMD EPYC), summing to 9.3 min.", "HSE06 single point (12 atoms, 60 k-points, spin-polarised): 30 s on 16 vCPUs (AMD EPYC).", "HSE06 DFPT permittivity and Born charges with their ground state (12 atoms, 60 k-points, further k-points of its own for the field's response, spin-polarised): 11 min on 32 vCPUs (AMD EPYC).", "Together these used 9.7 vCPU-hours."]}}